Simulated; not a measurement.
{"formula": "LiUGeO5", "space_group": "C2/c", "property": "electric field gradients and quadrupole couplings", "method": {"name": "r²SCAN+U (U = 1 eV on uranium)", "program": "dft", "known_error": "In our tests on 74 crystals, none a known magnet or with a U, 83 quadrupole couplings lay typically 10% from the measured ones, but small ones can be far off, and in four salts with nearly degenerate d orbitals Fe's Mössbauer splittings were mostly 1.6 to 3 times too large."}, "notes": ["The gradients are for atoms at rest. Vzz is the tensor's principal value of largest size. A coupling is the size of eQVzz/h, for the isotope's tabulated quadrupole moment Q (Stone, IAEA, INDC(NDS)-0833, 2021). A site's number counts its element's sites in the structure's order.", "Spin–orbit coupling is left out, which can move the gradients at and beside U. In our tests it moved some heavy elements' by next to nothing, and Bi's in Bi₂Se₃ by over half.", "The gradients are those of the magnetic state, whose order, uneven filling of the orbitals or slight distortion can give a site a gradient or an asymmetry that the structure's symmetry forbids. Where it makes a site's atoms differ, the largest is given. An NQR line leaves out the hyperfine field of that order, which would split it.", "The remaining notes are on the crystal's structure and ground state.", "The ground state's moments on uranium are the spins alone, without the orbital moments that spin–orbit coupling brings. The real moments on uranium, and their order, may be quite different, or they may vanish.", "In our tests on UO₂, CeO₂ and CeF₃, the gap in r²SCAN+U was about 1 to 3 eV too narrow (against the measured gaps in Chen and Kaltsoyannis, J. Phys. Chem. C 126, 11426, 2022; Lukens et al., Chemical Science, 2023; and Itoh et al., Journal of Luminescence, 2009).", "With spin–orbit coupling a gap in r²SCAN+U is usually too narrow, so it needn't be nearer the real one than the gap without.", "r²SCAN+U can choose the wrong magnetic order, or give one to a crystal that really has none."], "caution": "Some of these results are doubtful; see the notes after them.", "structure": {"cell": {"a": 6.239, "b": 9.812, "c": 7.852, "beta": 113.12}, "sites": [["Li", "4e", 0, 0.2845, 0.25], ["U", "4a", 0, 0, 0], ["Ge", "4e", 0, 0.7074, 0.25], ["O", "4e", 0, 0.0851, 0.25], ["O", "8f", 0.16, 0.1869, 0.66], ["O", "8f", 0.1762, 0.3998, 0.9285]], "relaxed_in": "r²SCAN+U (U = 1 eV on uranium)", "starting_structure": "a calculated one from the Alexandria database"}, "values": {"sites": {"Li": {"Vzz_1e21_V_per_m2": -0.31, "asymmetry": 0.97, "Vzz_axis": "towards a neighbouring O", "isotope": "7Li", "quadrupole_coupling_size_MHz": 0.299, "highest_NQR_line_MHz": 0.171}, "U": {"Vzz_1e21_V_per_m2": null}, "Ge": {"Vzz_1e21_V_per_m2": 1.95, "asymmetry": 0.55, "isotope": "73Ge", "quadrupole_coupling_size_MHz": 9.23, "highest_NQR_line_MHz": 1.5}, "O1": {"Vzz_1e21_V_per_m2": 1.96, "asymmetry": 0.74, "isotope": "17O", "quadrupole_coupling_size_MHz": 1.22, "highest_NQR_line_MHz": 0.335}, "O2": {"Vzz_1e21_V_per_m2": 8.88, "asymmetry": 0.26, "isotope": "17O", "quadrupole_coupling_size_MHz": 5.5, "highest_NQR_line_MHz": 1.63}, "O3": {"Vzz_1e21_V_per_m2": 8.51, "asymmetry": 0.09, "isotope": "17O", "quadrupole_coupling_size_MHz": 5.27, "highest_NQR_line_MHz": 1.58}}}, "ground_state": {"method": "r²SCAN+U", "program": "dft", "energy_above_hull_meV_per_atom": 43, "magnetic_order": "antiferromagnetic"}, "notes_on_the_results": {"notes": ["In 10²¹ V/m², Vzz comes out as +36.6 (asymmetry 0.76) at U. That isn't given as a value, since the f shell may be partly filled, and this calculation can't be relied on for which of its orbitals are filled.", "Where the asymmetry is near 1, Vzz's sign and axis say little.", "The remaining notes are on the crystal's structure and ground state.", "The electrons with a U may settle in several states, and this is the lowest that a search found in this cell."]}, "run_times": {"this_property": ["r²SCAN+U single point with electric field gradients (16 atoms, 192 k-points, spin-polarised): 93 s on 16 vCPUs (Intel Xeon)."]}}